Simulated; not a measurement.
{"formula": "Ti3VPd", "space_group": "Ima2", "property": "magnetic ground state among collinear orders", "method": {"name": "r²SCAN", "program": "dft", "known_error": "On metals with no moment on V to Ni or in an f shell in our tests, it told rightly whether a magnet has a net moment or is an antiferromagnet in 4 of 7, gave moments to 7 of 18 that have no magnetic order, and made weak magnets' moments several times too large. Its competing phases and elements may have used any of our builds. Put on one zero, their energies agreed within 0.13 meV per atom in nine of ten, but about one magnetic run in fifty ended in another state."}, "notes": ["The moments are spins alone, and a site's is that within a sphere whose radius is about 0.4 of its atom's shortest bond.", "A label such as Ti1 counts that element's sites, in the structure's order.", "Moments that are too large can reverse the polarisation's sign, as they do in iron.", "In our tests r²SCAN made most magnetic metals' net moments too large, a few by over half. A weak moment can be several times too large, and even a large one may not be real."], "caution": "Some of these results are doubtful; see the notes after them.", "values": {"magnetic_order": "ferrimagnetic", "kind_of_order_is_decided_in_this_method": true, "net_moment_μB_per_formula_unit": 0.09, "magnetisation_T": 0.013, "site_moments_μB": {"Ti1": -0.65, "Ti2": 0.42, "V": 0.3}, "spin_polarisation_at_fermi_level_percent": -4, "list_of_orders": [{"order": "the ground state's order (spins opposed in none of the V–V pairs at 2.35 Å, all of the Ti1–V pairs at 2.87 Å, none of the Ti2–Ti2 pairs at 2.96 Å and all of the Ti1–Ti2 pairs at 3.12 Å)", "energy_meV_per_magnetic_atom": 0}, {"order": "spins opposed in none of the V–V pairs at 2.35 Å, all of the Ti1–V pairs at 2.87 Å, all of the Ti2–Ti2 pairs at 2.96 Å and all of the Ti1–Ti2 pairs at 3.12 Å", "energy_meV_per_magnetic_atom": 8.1}, {"order": "spins opposed in none of the V–V pairs at 2.35 Å, all of the Ti1–V pairs at 2.87 Å, all of the Ti2–Ti2 pairs at 2.96 Å and all of the Ti1–Ti2 pairs at 3.12 Å (0.2 μB on V)", "energy_meV_per_magnetic_atom": 8.1}, {"order": "spins opposed in all of the V–V pairs at 2.35 Å and all of the Ti2–Ti2 pairs at 2.96 Å (0.2 μB on only half of the Ti and 0.7 μB on V)", "energy_meV_per_magnetic_atom": 11.3}]}, "structure": {"cell": {"a": 4.705, "b": 12.959, "c": 5.288}, "sites": [["Ti", "4b", 0.25, 0.0652, 0], ["Ti", "4b", 0.25, 0.1989, 0.4905], ["Ti", "4b", 0.25, 0.6648, 0.6913], ["V", "4a", 0, 0, 0.4692], ["Pd", "4b", 0.25, 0.6401, 0.2327]], "relaxed_in": "r²SCAN", "starting_structure": "a calculated one from the Alexandria database"}, "ground_state": {"method": "r²SCAN", "program": "dft", "energy_above_hull_meV_per_atom": 75}, "notes_on_the_results": {"notes": ["By their coarse meshes of k-points, the list's energies can be several meV off.", "The polarisation is averaged over about 0.1 eV, and is negative since it favours the minority spin.", "Spins are parallel out to 2.96 Å, and opposed in all of the Ti1–Ti2 pairs at 3.06 Å and in all at 3.12 Å.", "This is the lowest state found from 24 collinear starts. The list's distances and energies, per magnetic atom, are from rougher runs with fewer k-points, on the structure relaxed from parallel spins. Some spins of a parallel start turned over by themselves, so there is no relaxed parallel state to compare with. The list leaves out further states, from +10.7 up. The atoms that count as magnetic here are 2/3 of the Ti."]}}